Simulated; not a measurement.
{"formula": "CoNiRhPt", "space_group": "I-4m2", "property": "relaxed structure and formation energy", "method": {"name": "r²SCAN", "program": "dft", "known_error": "On magnetic metals in our tests, it missed measured formation enthalpies by 0.08 eV per atom and volumes by 2% on average. Its competing phases and elements may have used any of our builds. Put on one zero, their energies agreed within 0.13 meV per atom in nine of ten, but about one magnetic run in fifty ended in another state."}, "notes": ["A learned potential took the relaxation's first steps, and DFT finished it. No distortion of lower symmetry was looked for, except any that an order of spins or orbitals brings, so the crystal may be unstable against one.", "The values with spin–orbit coupling rest on a further run, with no atom moved and the spins started along c. All the others leave it out.", "The hull is built from a list of measured and predicted phases of these elements, in the same method. Most of those were relaxed by a learned potential and then loosely by DFT, which in a few left the potential's cell as it was.", "In our tests the cohesive energies of 22 transition metals missed by 0.4 eV per atom on average, and a compound carries its elements' errors in proportion.", "The states at the Fermi level are averaged over about 0.1 eV.", "Our list of phases has no other structure of this formula, so none was compared.", "r²SCAN puts the magnetic metals Cr, Fe and Co too low in energy beside many of their compounds, so one that has been made can seem unstable, most of all where that element is among its competing phases. In our tests, the formation energies of CoSb, Co₂P, Zr₂Co, HfCo₂, FeGe, FeSi and Cr₃Si lay about 0.1 to 0.2 eV per atom above measured ones, but those of Pt's alloys with Cr or Fe (CrPt₃, FePt, FePt₃ and Fe₃Pt) lay about as far below.", "The magnetic orders were compared without spin–orbit coupling, which is strong on Rh, and can change which is lowest.", "r²SCAN can give a metal moments that are too large, or that the real one lacks, and can choose the wrong order."], "structure": {"cell": {"a": 3.839, "c": 7.022}, "sites": [["Co", "2a", 0, 0, 0], ["Ni", "2b", 0, 0, 0.5], ["Rh", "2c", 0, 0.5, 0.25], ["Pt", "2d", 0, 0.5, 0.75]], "relaxed_in": "r²SCAN", "before_relaxation": {"source": "a calculated one from the Alexandria database", "space_group": "I-4m2", "cell": {"a": 3.815, "c": 7.262}, "sites": [["Co", "2a", 0, 0, 0], ["Ni", "2b", 0, 0, 0.5], ["Rh", "2c", 0, 0.5, 0.25], ["Pt", "2d", 0, 0.5, 0.75]]}}, "values": {"formation_energy_eV_per_atom": -0.096, "energy_above_hull_meV_per_atom": 0, "cohesive_energy_eV_per_atom": 5.22, "band_gap_eV": 0.0, "states_at_fermi_level_per_eV_per_atom": 0.69, "unenhanced_sommerfeld_coefficient_mJ_per_K2_per_mol_of_atoms": 1.63, "density_g_per_cm3": 13.34, "volume_Å3_per_atom": 12.94, "magnetic_order": "ferromagnetic", "kind_of_order_is_decided_in_this_method": true, "net_moment_μB_per_formula_unit": 4.48, "formation_energy_with_spin_orbit_eV_per_atom": -0.093, "band_gap_with_spin_orbit_eV": 0.0, "states_at_fermi_level_with_spin_orbit_per_eV_per_atom": 0.63, "dimensions_of_bonding": 3, "is_polar": false, "nearest_neighbours_Å": {"Co–Pt": 2.6, "Co–Rh": 2.6, "Ni–Rh": 2.6}, "neighbours": {"Co": "4 Rh at 2.60 Å, 4 Pt at 2.60 Å and 4 Ni at 2.71 Å [cuboctahedron]", "Ni": "4 Rh at 2.60 Å, 4 Pt at 2.60 Å and 4 Co at 2.71 Å [cuboctahedron]", "Rh": "4 Co at 2.60 Å, 4 Ni at 2.60 Å and 4 Pt at 2.71 Å [cuboctahedron]", "Pt": "4 Co at 2.60 Å, 4 Ni at 2.60 Å and 4 Rh at 2.71 Å [cuboctahedron]"}, "shortest_distances_of_other_pairs_Å": {"Co–Co": 3.84, "Ni–Ni": 3.84, "Rh–Rh": 3.84, "Pt–Pt": 3.84}, "lowest_mixture_of_other_formulas": [{"formula": "Co2NiPt", "space_group": "Cmcm", "share_of_atoms": 0.5, "formation_energy_eV_per_atom": -0.117, "structure_is_from": "our own calculations"}, {"formula": "NiPt", "space_group": "P4/mmm", "share_of_atoms": 0.25, "formation_energy_eV_per_atom": -0.132, "structure_is_from": "the Materials Project"}, {"formula": "Rh", "share_of_atoms": 0.25}], "energy_above_that_mixture_meV_per_atom": -4}, "notes_on_the_results": {"notes": ["The formation energy is relative to ferromagnetic fcc Co (lower in r²SCAN than its usual form), ferromagnetic fcc Ni, fcc Rh and fcc Pt."]}, "run_times": {"relaxation_and_ground_state": ["The learned potential PET-OMat, first guess at the structure, which DFT may not use (4 atoms): 11 s on 4 vCPUs (AMD EPYC).", "r²SCAN single point, 13 runs: from 8 s (4 atoms, 800 k-points, light settings) to 54 s (8 atoms, 810 k-points, spin-polarised) on 4 vCPUs (AMD EPYC), summing to 4.1 min.", "r²SCAN single point, 7 runs (spin-polarised, light settings): from 12 s (8 atoms, 500 k-points) to 25 s (8 atoms, 432 k-points) on 16 vCPUs (AMD EPYC), summing to 2.0 min.", "r²SCAN relaxation (4 atoms, 800 k-points, spin-polarised, 5 steps): 28 s on 4 vCPUs (AMD EPYC).", "r²SCAN relaxation, 3 runs (spin-polarised): from 17 s (8 atoms, 384 k-points, 4 steps) to 25 s (4 atoms, 4,500 k-points, 5 steps) on 16 vCPUs (AMD EPYC), summing to 63 s.", "r²SCAN single point with band energies (4 atoms, 4,500 k-points, bands at 336 k-points, spin-polarised): 29 s on 16 vCPUs (Intel Xeon).", "r²SCAN single point with density of states (4 atoms, 15×15×15 k-mesh, spin-polarised): 23 s on 16 vCPUs (Intel Xeon).", "r²SCAN+SOC single point with density of states (4 atoms, 15×15×15 k-mesh): 43 s on 16 vCPUs (AMD EPYC).", "Together these used 93 vCPU-minutes."]}}